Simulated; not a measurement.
{"title": "The residual resistivity of Ta2N (anti-CdI2 type) with C on sites of N, 12.1 for each 100 of all its sites, which is 36% of its N sites", "composition, at.%": {"Ta": 66.7, "N": 21.2, "C": 12.1}, "the perfect crystal": "Ta2N (anti-CdI2 type), P-3m1 (164)", "series": ["The residual resistivity of Ta2N (anti-CdI2 type) with C on sites of N", "The residual resistivity of Ta2N (anti-CdI2 type) with defects, about 12 for each 100 of all the crystal's sites", "The residual resistivity of nitrides with C on sites of N, about 12 for each 100 of all the crystal's sites"], "method": "The Kubo–Greenwood formula, summed by our own script on the levels and velocities of plane-wave PAW DFT in VASP 6.6.1, in r²SCAN, PBEsol and LDA, all on structures that PBEsol relaxed at 520 eV on 2×2×2 k-points. Each method has one self-consistent run on each cell, on 8 other inequivalent k-points, at 400 eV, with a Gaussian smearing of 0.1 eV and the PBE PAW datasets C, N and Ta. The runs have no spin, and no moments were tried. A periodic cell conducts perfectly by itself, so each one's conductivity, as a mean over directions, was summed with an added scattering rate η of 0.1 to 0.5 eV (a Lorentzian's half width), and fitted to 1/(ρ + aη) + cη. The result is the cells' mean ρ, and the extrapolation is our own. The atoms are at rest, so it leaves out phonons, as well as grain boundaries, surfaces, spin–orbit coupling and localisation beyond the cell.", "structures found by": "Three supercells of different shapes each had 132 Ta and 66 N sites. In each, 24 random N atoms were replaced by C. Each cell was shaken and relaxed on the learned potential PET-MAD, and PBEsol then relaxed its atoms and its cell. The disorder is frozen in, and wasn't annealed. We didn't calculate whether the crystal would hold so much, or would hold it in this form, so a real film may instead have other defects, clusters or a second phase.", "our tests": "We compared about 680 of our results with about 3 defects for each 100 sites, in PBEsol, with the dilute limit by another method and program, which they needn't match exactly. In hosts with ample carriers, about 530 defects with no spin gave a median of 0.99 times that limit, with four fifths between 0.78 and 1.22 times, and all between 0.3 and 2.5. Another 70 weak scatterers, whose limit is under 5 µΩ·cm, gave 0.8 to 2.3 times, and 34 that were run with spin 0.2 to 1.9. In semimetals and other hosts with few carriers, 46 gave 0.1 to 3.3 times. That leaves out the cases that we call unresolved and ten whose guests lay in another place, and no larger amount was compared. The functionals share these errors, so their spread is no bound on them.", "lab check": "This method narrowly passed its lab check on crystals. r²SCAN (or PBEsol, for three with moments) was off by a factor of 1.32 on average, where our limit for passing is 1.35, against the measured residual resistivities of 21 crystals with 2 to 26% of vacancies or solutes. It gave 0.6 to 1.3 times the measured value, but 3.5 times for one nitride whose perfect crystal is unstable. It put in the right order all ten pairs that differ only in amount, and whose measured values differ by over 20%. None had interstitials or exchanged atoms, and none was of NiAl, TiN, Ru, Mo, Rh or Ir.", "doubts": ["The perfect crystal should give zero, but gives 1.1 µΩ·cm in r²SCAN, 1.0 µΩ·cm in PBEsol and 1.0 µΩ·cm in LDA, as the fit can take low transitions between a crystal's own bands for scattering. This value may be too high by about as much.", "Some of these results are doubtful; see the notes after them."], "the methods' range, as % of their mean": 4, "each element's rough share of the states at the Fermi level within the atoms' spheres, in r²SCAN, %": {"Ta": 96, "N": 3, "C": 1}, "the first cell": {"vectors, Å": [[6.177, -5.34, 9.667], [9.263, 10.698, 0.011], [-7.723, 8.036, 9.683]], "atoms, Å": [["C", -1.54, 2.68, 4.84], ["C", -1.54, 2.69, 9.68], ["C", -3.09, 5.37, 14.52], ["C", -4.64, 8.04, 9.68], ["C", 4.63, -2.66, 9.67], ["C", 0.0, 5.35, 4.84], ["C", 0.0, 5.36, 9.68], ["C", 0.0, 5.37, 14.52], ["C", 7.72, -2.66, 9.67], ["C", 4.63, 2.68, 4.84], ["C", 4.63, 2.69, 14.51], ["C", 3.09, 5.36, 9.68], ["C", 1.55, 8.04, 9.68], ["C", 0.0, 10.71, 9.69], ["C", 6.17, 5.35, 4.84], ["C", 6.18, 5.36, 9.68], ["C", 1.54, 13.39, 9.69], ["C", 9.27, 5.36, 9.68], ["C", 7.72, 8.03, 9.68], ["C", 7.72, 8.04, 14.52], ["C", 6.18, 10.71, 9.68], ["C", 6.17, 10.71, 14.52], ["C", 4.63, 13.38, 9.69], ["C", 12.35, 5.36, 9.68], ["N", 6.17, -5.33, 9.67], ["N", -1.55, 2.69, 14.52], ["N", -3.09, 5.36, 9.68], ["N", 3.09, 0.01, 4.84], ["N", 3.09, 0.01, 9.67], ["N", 3.09, 0.02, 14.51], ["N", 1.54, 2.68, 4.84], ["N", 1.54, 2.69, 9.68], ["N", 1.54, 2.69, 14.52], ["N", -1.54, 8.04, 9.68], ["N", -1.55, 8.04, 14.52], ["N", -3.09, 10.71, 9.69], ["N", 6.18, 0.0, 9.67], ["N", 4.63, 2.69, 9.68], ["N", 3.09, 5.35, 4.84], ["N", 3.08, 5.36, 14.52], ["N", 1.54, 8.02, 4.84], ["N", 1.54, 8.04, 14.52], ["N", -1.54, 13.38, 9.69], ["N", 9.26, 0.01, 9.67], ["N", 7.71, 2.68, 4.84], ["N", 7.72, 2.69, 9.68], ["N", 6.17, 5.37, 14.52], ["N", 4.63, 8.03, 4.84], ["N", 4.63, 8.03, 9.68], ["N", 4.64, 8.04, 14.52], ["N", 3.08, 10.71, 4.85], ["N", 3.08, 10.71, 9.69], ["N", 3.08, 10.71, 14.52], ["N", 0.0, 16.06, 9.69], ["N", 10.81, 2.69, 9.68], ["N", 9.26, 5.36, 4.84], ["N", 7.72, 8.02, 4.84], ["N", 6.18, 10.71, 4.85], ["N", 4.63, 13.38, 4.85], ["N", 4.63, 13.39, 14.53], ["N", 3.09, 16.06, 9.69], ["N", 10.81, 8.03, 4.84], ["N", 10.81, 8.03, 9.68], ["N", 9.26, 10.71, 4.85], ["N", 9.26, 10.7, 9.68], ["N", 9.26, 10.71, 14.52], ["Ta", 0.0, 1.78, 1.23], ["Ta", 1.54, 0.9, 3.61], ["Ta", -1.54, 4.46, 6.07], ["Ta", 0.01, 3.58, 8.45], ["Ta", -1.55, 4.46, 10.91], ["Ta", -0.01, 3.58, 13.29], ["Ta", -1.55, 4.48, 15.74], ["Ta", 0.0, 3.59, 18.12], ["Ta", -3.09, 7.14, 10.91], ["Ta", -1.55, 6.26, 13.29], ["Ta", 4.63, -0.89, 6.06], ["Ta", 6.18, -1.76, 8.44], ["Ta", -4.64, 9.82, 10.92], ["Ta", 4.63, 0.89, 3.61], ["Ta", 4.63, -0.88, 10.89], ["Ta", 0.0, 3.57, 3.61], ["Ta", 3.09, 1.78, 6.07], ["Ta", 4.63, 0.9, 8.45], ["Ta", 3.09, 1.79, 10.9], ["Ta", 4.63, 0.91, 13.28], ["Ta", 3.08, 1.8, 15.74], ["Ta", -1.55, 6.26, 8.46], ["Ta", 1.55, 4.46, 6.06], ["Ta", 3.09, 3.57, 8.45], ["Ta", 1.54, 4.47, 10.91], ["Ta", 3.08, 3.58, 13.29], ["Ta", 1.55, 4.47, 15.74], ["Ta", -3.09, 8.93, 8.46], ["Ta", 0.0, 7.14, 6.07], ["Ta", 1.55, 6.25, 8.44], ["Ta", 0.0, 7.15, 10.91], ["Ta", 1.55, 6.26, 13.3], ["Ta", 0.0, 7.15, 15.74], ["Ta", 1.54, 6.27, 18.12], ["Ta", -1.55, 9.81, 10.91], ["Ta", 0.0, 8.94, 13.3], ["Ta", 6.18, 1.79, 6.07], ["Ta", 7.73, 0.9, 8.45], ["Ta", 4.63, 4.46, 1.23], ["Ta", 6.17, 3.57, 3.61], ["Ta", 7.72, -0.87, 10.89], ["Ta", 3.09, 3.58, 3.61], ["Ta", 6.18, 1.79, 10.9], ["Ta", 1.54, 6.26, 3.61], ["Ta", 4.63, 4.46, 6.07], ["Ta", 6.18, 3.57, 8.45], ["Ta", 4.63, 4.46, 10.91], ["Ta", 6.18, 3.58, 13.29], ["Ta", 4.63, 4.48, 15.74], ["Ta", 0.0, 8.93, 8.45], ["Ta", 3.09, 7.14, 6.06], ["Ta", 4.63, 6.25, 8.45], ["Ta", 3.09, 7.14, 10.91], ["Ta", 4.64, 6.25, 13.3], ["Ta", 3.08, 7.15, 15.74], ["Ta", -1.55, 11.61, 8.46], ["Ta", 1.54, 9.81, 6.07], ["Ta", 3.08, 8.93, 8.45], ["Ta", 1.54, 9.82, 10.92], ["Ta", 3.08, 8.94, 13.3], ["Ta", 1.54, 9.82, 15.75], ["Ta", 3.08, 8.94, 18.13], ["Ta", -0.01, 12.5, 10.92], ["Ta", 1.54, 11.61, 13.31], ["Ta", 6.18, 7.13, 1.23], ["Ta", 7.72, 6.25, 3.62], ["Ta", 9.27, 1.79, 10.9], ["Ta", 4.64, 6.25, 3.61], ["Ta", 7.72, 4.46, 6.06], ["Ta", 9.27, 3.57, 8.45], ["Ta", 7.72, 4.46, 10.91], ["Ta", 3.1, 8.92, 3.63], ["Ta", 6.18, 7.14, 6.06], ["Ta", 7.72, 6.25, 8.44], ["Ta", 6.18, 7.14, 10.91], ["Ta", 7.72, 6.25, 13.29], ["Ta", 6.17, 7.15, 15.74], ["Ta", 1.54, 11.61, 8.45], ["Ta", 4.63, 9.81, 6.06], ["Ta", 6.18, 8.93, 8.45], ["Ta", 4.63, 9.82, 10.91], ["Ta", 6.17, 8.93, 13.29], ["Ta", 4.62, 9.82, 15.74], ["Ta", -0.01, 14.28, 8.46], ["Ta", 3.09, 12.48, 6.07], ["Ta", 4.63, 11.6, 8.46], ["Ta", 3.08, 12.5, 10.92], ["Ta", 4.62, 11.61, 13.3], ["Ta", 3.08, 12.49, 15.75], ["Ta", 12.35, 3.58, 8.45], ["Ta", 1.54, 15.17, 10.92], ["Ta", 3.09, 14.29, 13.3], ["Ta", 7.72, 9.8, 1.24], ["Ta", 9.27, 8.92, 3.63], ["Ta", 10.81, 4.46, 10.91], ["Ta", 6.18, 8.92, 3.62], ["Ta", 9.26, 7.14, 6.06], ["Ta", 10.81, 6.25, 8.45], ["Ta", 9.27, 7.14, 10.91], ["Ta", 4.63, 11.59, 3.63], ["Ta", 7.72, 9.81, 6.07], ["Ta", 9.26, 8.93, 8.45], ["Ta", 7.72, 9.82, 10.91], ["Ta", 9.27, 8.93, 13.3], ["Ta", 7.71, 9.82, 15.75], ["Ta", 3.08, 14.28, 8.46], ["Ta", 6.18, 12.48, 6.07], ["Ta", 7.72, 11.6, 8.45], ["Ta", 6.17, 12.49, 10.92], ["Ta", 7.72, 11.6, 13.31], ["Ta", 6.17, 12.5, 15.75], ["Ta", 7.71, 11.61, 18.13], ["Ta", 4.63, 15.16, 6.07], ["Ta", -3.09, 3.58, 8.45], ["Ta", 4.62, 15.17, 10.92], ["Ta", 6.17, 14.28, 13.31], ["Ta", 12.34, 7.14, 6.07], ["Ta", 13.9, 6.25, 8.45], ["Ta", -6.18, 7.15, 10.91], ["Ta", -4.64, 6.26, 13.29], ["Ta", 12.35, 7.14, 10.91], ["Ta", 7.72, 11.59, 3.62], ["Ta", 1.54, -0.89, 6.06], ["Ta", 3.09, -1.77, 8.44], ["Ta", 10.82, 9.82, 10.91], ["Ta", 3.09, -1.77, 13.28], ["Ta", 0.0, 1.78, 6.06], ["Ta", 1.55, 0.9, 8.45], ["Ta", 0.0, 1.79, 10.9], ["Ta", 1.55, 0.91, 13.28], ["Ta", -0.01, 1.79, 15.74], ["Ta", -4.64, 6.25, 8.45]]}, "notes_on_the_results": {"doubts": ["In r²SCAN, PBEsol and LDA a higher range of η moves the value by over 20%.", "Spin–orbit coupling, which these values lack, could matter for so weak a scatterer, as the cells have 5d atoms. We haven't sized it here, but in our other runs it raised some such defects' resistivities in other hosts by half or more."]}, "run_times": ["relaxations with the learned potential PET-MAD, and not DFT, 4 runs (198 atoms): 34 to 40 s each on 4 vCPUs (AMD EPYC, Intel Xeon).", "PBEsol relaxation, in VASP, 4 runs (198 atoms): 1,363 to 2,072 s each on 32 vCPUs (AMD EPYC, Intel Xeon).", "r²SCAN single point with optical matrix elements, in VASP, 6 runs (198 atoms): 1,182 to 3,044 s each on 32 vCPUs (AMD EPYC, Intel Xeon).", "PBEsol single point with optical matrix elements, in VASP, 6 runs (198 atoms): 949 to 1,877 s each on 32 vCPUs (AMD EPYC, Intel Xeon).", "LDA single point with optical matrix elements, in VASP, 6 runs (198 atoms): 847 to 1,234 s each on 32 vCPUs (AMD EPYC, Intel Xeon)."]}